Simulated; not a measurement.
{"formula": "SnF2", "space_group": "Cc", "property": "band gap under pressure", "method": {"name": "r²SCAN+rVV10, from cells of slightly less and more volume with the shape and atoms relaxed, at 0 K", "program": "dft", "known_error": "In our tests of r²SCAN on nine mostly stiff crystals without moments, the gap's dE/d ln V was on average 1.0 eV from the measured one and its dE/dP 7 meV per GPa, though a soft crystal's error per GPa can be many times that."}, "notes": ["Its molecules, chains or layers are only weakly bound to one another, so the modulus, and any slope per GPa, is rough.", "The slopes leave out spin–orbit coupling, which can change them.", "The remaining notes are on the crystal's structure and ground state.", "The gap of a halide in r²SCAN+rVV10 is typically 25 to 35% too narrow, by our tests."], "caution": "Some of these results are doubtful; see the notes after them.", "values": {"gap_slope_with_pressure_meV_per_GPa": 25.4, "gap_slope_with_log_volume_eV": -0.41, "least_direct_gap_slope_with_log_volume_eV": -1.71, "hydrostatic_bulk_modulus_GPa": 16.0}, "measured": ["Measured on SnF2 (monoclinic, C2/c): bulk modulus 17.19 GPa (single crystal, 293 K, adiabatic, Hill average of single-crystal constants, ultrasonic pulse)."], "structure": {"cell": {"a": 14.056, "b": 5.24, "c": 5.907, "beta": 109.58}, "sites": [["Sn", "4a", 0, 0.2362, 0], ["Sn", "4a", 0.2355, 0.2689, 0.6935], ["F", "4a", 0.0936, 0.0881, 0.5], ["F", "4a", 0.128, 0.3948, 0.8953], ["F", "4a", 0.2576, 0.0974, 0.3615], ["F", "4a", 0.433, 0.3916, 0.1461]], "relaxed_in": "r²SCAN+rVV10", "starting_structure": "a calculated one from the Alexandria database"}, "ground_state": {"method": "r²SCAN+rVV10", "program": "dft", "energy_above_hull_meV_per_atom": 38, "band_gap_eV": 3.35, "band_gap_with_spin_orbit_eV": 3.32, "magnetic_order": "none"}, "notes_on_the_results": {"notes": ["With 2% less and more volume (steps of 0.02 in ln V), and the shape and atoms relaxed, the pressure changes by +0.35 and −0.29 GPa, which is a bulk modulus of 16.0 GPa. Each 1% of volume changes a by 0.38%, b by 0.36% and c by 0.35%, and the angles too.", "The r²SCAN+rVV10 gap changes by +10 meV when squeezed and by −6 meV when stretched, so dE/d ln V is −0.41 eV and dE/dP is 25.4 meV per GPa.", "The least direct gap changes by +39 meV when squeezed and by −30 meV when stretched, so its dE/d ln V is −1.71 eV and its dE/dP is 107.2 meV per GPa.", "In this method a strain lowers the structure's energy, so it is mechanically unstable, and these results are for it with its symmetry kept.", "A slope of under 1 eV in the volume is within the method's error, so even its sign is unsure.", "The remaining notes are on the crystal's structure and ground state.", "The crystal's relaxation moved far from the starting structure.", "The crystal lies 38 meV per atom above another structure of this formula, one from our own calculations in space group Pbcn.", "Another structure of this formula, a measured one (COD 1523455) in space group C2/c, lies 33 meV per atom below the crystal."]}, "run_times": {"this_property": ["r²SCAN+rVV10 relaxation in a fixed cell, 9 runs (12 atoms, 200 k-points): from 8 s (1 step) to 47 s (6 steps) on 16 vCPUs, summing to 3.8 min.", "r²SCAN+rVV10 single point with band energies, 3 runs (12 atoms, 48 k-points, bands at 51 k-points): 9 to 10 s each on 16 vCPUs (Intel Xeon), summing to 29 s.", "Together these used 68 vCPU-minutes."]}}